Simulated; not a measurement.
{"formula": "Ta3GeC2", "space_group": "P6_3/mmc", "property": "plasma frequency and Fermi velocity", "method": {"name": "r²SCAN", "program": "The DFT code and BoltzTraP2 26.3.1", "known_error": "In our tests on 28 metals, its plasma frequencies missed the measured ones by 13% in the median and were mostly too high, most of all in the magnets Fe and FeSn, at 1.7 and 2.6 times the measured."}, "notes": ["BoltzTraP2 interpolated the bands from 12980 irreducible k-points. The sums over the Fermi surface are at 300 K, without spin–orbit coupling. The plasma frequency is Drude's, unscreened. All electrons are taken to have one mean free path λ, which isn't calculated. Correlations that make electrons heavier are left out."], "caution": "Some of these results are doubtful; see the notes after them.", "structure": {"cell": {"a": 3.147, "c": 18.294}, "sites": [["Ta", "2a", 0, 0, 0], ["Ta", "4f", "1/3", "2/3", 0.1374], ["Ge", "2b", 0, 0, 0.25], ["C", "4f", "1/3", "2/3", 0.5711]], "relaxed_in": "r²SCAN", "starting_structure": "a calculated one, made by putting other elements into a structure from the Materials Project or the Crystallography Open Database and relaxing it with the learned potential PET-OMat"}, "values": {"plasma_frequency_eV": 4.76, "rms_fermi_velocity_1e5_m_per_s": 5.59, "resistivity_times_mean_free_path_1e-16_ohm_m2": 13.2, "lowest_plasma_frequency_eV": 4.6, "highest_plasma_frequency_eV": 4.84, "resistivity_times_mean_free_path_along_best_axis_1e-16_ohm_m2": 12.4, "resistivity_times_mean_free_path_along_worst_axis_1e-16_ohm_m2": 15.1}, "ground_state": {"method": "r²SCAN", "program": "dft", "energy_above_hull_meV_per_atom": 43, "magnetic_order": "none"}, "notes_on_the_results": {"notes": ["The plasma frequency is 4.84 eV in the ab plane and 4.60 along c, with a root mean square of 4.76. On their own k-mesh, these sums have 0.36 states per eV and atom at the Fermi level.", "The resistivity times λ is 12.4 × 10⁻¹⁶ Ω m² in the ab plane and 15.1 along c, with a harmonic mean of 13.2.", "These figures aren't quite converged: between the two densest k-meshes that were used, the lowest, the middle and the highest plasma frequency differ by 0.49, 0.01 and 0.01 eV, and their root mean square by 3%."]}, "run_times": {"this_property": ["r²SCAN single point with band energies (12 atoms, 441 k-points, bands at 54 k-points): 17 s on 4 vCPUs (AMD EPYC).", "r²SCAN single point with band energies, 22 runs (12 atoms, 441 k-points): from 8 s (bands at 144 k-points) to 33 s (bands at 1,622 k-points) on 16 vCPUs (AMD EPYC), summing to 8.1 min.", "BoltzTraP2, band interpolation and Boltzmann transport, 5 runs (12 atoms, 7 bands): from 7 s (54 irreducible k-points) to 32 s (1,860 irreducible k-points) on 4 vCPUs (AMD EPYC), summing to 64 s.", "BoltzTraP2, band interpolation and Boltzmann transport, 2 runs (12 atoms, 7 bands): 2.5 min (4,816 irreducible k-points) and 27 min (12,980 irreducible k-points) on 32 vCPUs (AMD EPYC).", "Together these used 18 vCPU-hours."]}}